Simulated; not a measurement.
{"material": "Au(111) on Al-ended Ti₂AlN(0001) (211 MAX structure)", "family": "metal films on ceramics with which they would react", "design": {"metal": "Au(111)", "substrate": "Ti2AlN(0001):Al"}, "interface": "Au(111) on Al-ended Ti₂AlN(0001) (211 MAX structure)", "metal_structure": "fcc", "model": "A clean film on a clean face, at 0 K. It is strained to a common cell with at least six of its atoms to a layer, and never to a smaller one or a multiple of that, even where the two lattices match, so it usually meets the face at many different sites. The work of adhesion is the work to part them, or twice the metal's surface energy if that is less. The contact angle follows from it by the Young–Dupré equation.", "method": "r²SCAN+rVV10 with PAW at 450 eV, in the DFT code. The learned potential PET-MAD searched for the face's reconstruction and the film's placing, and DFT relaxed the lowest that it found, with the ceramic's lower half held and the film's outer layers rigid. There is no dipole correction. Each material's crystal and surface energy, and an insulator's band edges, were calculated once beforehand, and aren't among this design's timed runs.", "check_against_measurements": {"summary": "This method failed its check. On 45 pairs that would react, changes in the work of adhesion were 1.3 J/m² from those of liquid drops, mostly read at second hand, where 0.45 was allowed and predicting none gives 0.94. Under half of the large changes had the right sign. The drops' works were divided by 0.78, for temperature. A real drop lies on the products of its reaction, while this film lies on the unreacted crystal. The angle was not scored, and the height and any barrier are unchecked.", "properties": {}}, "known_limit": "The work to part is the strained film's, while the metal's surface energy is the unstrained one. The contact angle, the cap on the work of adhesion and any interface energy therefore mix the two, and may be biased where the strain changes the film's area by over 5%, as it does in this cell. The size of that bias wasn't calculated.", "warnings": ["This face's ending names its highest atoms, or an ionic crystal's highest cation, which needn't make up its whole outer plane."], "caution": "Some of these results are doubtful; see the notes after them.", "work_of_adhesion_J_per_m2": 2.45, "work_to_part_J_per_m2": 3.47, "work_to_part_before_sides_relax_J_per_m2": 3.72, "work_to_part_by_PET_MAD_J_per_m2": 2.69, "given_back_as_sides_relax_J_per_m2": {"film": 0.24, "ceramic": 0.01}, "contact_angle_degrees": 0, "metal_surface_energy_J_per_m2": 1.22, "ceramic_surface_energy_mean_of_both_faces_J_per_m2": 2.55, "first_layer_above_highest_ceramic_atom_angstrom": 1.99, "first_layer_to_nearest_ceramic_atom": {"Au–Al": {"least_angstrom": 2.59, "mean_angstrom": 2.63, "film_atoms": 7, "film_atoms_near_the_least": 7, "near_means_within_angstrom": 0.35}, "Au–Ti": {"least_angstrom": 4.12, "mean_angstrom": 4.21, "film_atoms": 7, "film_atoms_near_the_least": 7, "near_means_within_angstrom": 0.35}, "Au–N": {"least_angstrom": 5.55, "mean_angstrom": 5.63, "film_atoms": 7, "film_atoms_near_the_least": 7, "near_means_within_angstrom": 0.35}}, "in_the_top_angstrom_of_a_cell_of_the_bare_face": "1 Al", "area_angstrom2": 53.5, "film_principal_strains": [0.0247, 0.0247], "angle_as_laid_between_film_shortest_in_plane_bond_and_face_shortest_repeat_degrees": 21.8, "k_mesh": [4, 4, 1], "crystals": ["Ti₂AlN is indexed in P63/mmc, with a = 2.971 Å, c = 13.601 Å, as DFT relaxed it. It started from the Materials Project's entry mp-4978, which PET-MAD relaxed first."], "structure_relaxed_by_PET_MAD": {"cell_angstrom": [[-1.485, 7.719, 0.0], [-5.942, -5.146, 0.0], [0.0, 0.0, 31.589]], "elements": ["Al", "Al", "Al", "Al", "Al", "Al", "Al", "Ti", "Ti", "Ti", "Ti", "Ti", "Ti", "Ti", "N", "N", "N", "N", "N", "N", "N", "Ti", "Ti", "Ti", "Ti", "Ti", "Ti", "Ti", "Al", "Al", "Al", "Al", "Al", "Al", "Al", "Ti", "Ti", "Ti", "Ti", "Ti", "Ti", "Ti", "N", "N", "N", "N", "N", "N", "N", "Ti", "Ti", "Ti", "Ti", "Ti", "Ti", "Ti", "Au", "Au", "Au", "Au", "Au", "Au", "Au", "Au", "Au", "Au", "Au", "Au", "Au", "Au", "Au", "Au", "Au", "Au", "Au", "Au", "Au", "Au", "Au", "Au", "Au", "Au", "Au", "Au"], "positions_angstrom": [[-5.912, -1.72, 16.787], [-4.486, 0.851, 16.806], [-2.985, 3.445, 16.788], [-5.921, 3.405, 16.807], [-2.961, -1.709, 16.804], [-1.493, 0.838, 16.788], [-1.468, 6.045, 16.806], [-4.453, -0.855, 14.607], [-2.972, 1.716, 14.607], [-1.484, 4.291, 14.608], [-4.458, 4.29, 14.607], [-1.484, -0.859, 14.607], [-5.94, -3.431, 14.607], [-5.94, 1.716, 14.609], [-5.941, 0.001, 13.436], [-4.457, 2.574, 13.436], [-2.971, 5.145, 13.436], [-4.457, -2.572, 13.436], [-2.97, 0.001, 13.435], [-1.486, 2.574, 13.439], [-5.942, -5.146, 13.435], [-5.943, -1.717, 12.268], [-4.456, 0.856, 12.267], [-2.971, 3.428, 12.268], [-5.942, 3.429, 12.267], [-2.971, -1.717, 12.267], [-1.486, 0.856, 12.268], [-1.486, 6.001, 12.267], [-4.456, -0.858, 10.035], [-2.971, 1.715, 10.035], [-1.485, 4.288, 10.035], [-4.456, 4.288, 10.035], [-1.485, -0.858, 10.035], [-5.942, -3.431, 10.035], [-5.942, 1.715, 10.035], [-5.944, -1.714, 7.791], [-4.458, 0.859, 7.791], [-2.973, 3.432, 7.791], [-5.944, 3.432, 7.791], [-2.973, -1.714, 7.791], [-1.487, 0.859, 7.791], [-1.487, 6.005, 7.791], [-5.944, 0.002, 6.629], [-4.459, 2.575, 6.629], [-2.973, 5.148, 6.629], [-4.459, -2.571, 6.629], [-2.973, 0.002, 6.629], [-1.488, 2.575, 6.629], [-0.002, 0.002, 6.629], [-4.458, -0.856, 5.5], [-2.973, 1.717, 5.5], [-1.487, 4.29, 5.5], [-4.458, 4.29, 5.5], [-1.487, -0.856, 5.5], [-5.944, -3.429, 5.5], [-5.944, 1.717, 5.5], [-11.874, 1.698, 18.828], [-7.436, 4.267, 18.749], [-8.922, -3.416, 18.749], [-4.452, 4.308, 18.821], [-8.894, 6.868, 18.721], [-8.911, 1.719, 18.843], [-5.922, 1.714, 18.92], [-10.282, 0.869, 21.278], [-7.518, 2.017, 21.336], [-9.824, 3.791, 21.382], [-4.723, 3.042, 21.335], [-7.062, 4.95, 21.383], [-7.966, -0.96, 21.397], [-6.699, 7.855, 21.348], [-9.634, -0.714, 23.722], [-6.876, 0.388, 23.722], [-9.21, 2.226, 23.722], [-4.117, 1.491, 23.722], [-6.451, 3.329, 23.722], [-8.785, 5.167, 23.722], [-6.027, 6.269, 23.722], [-10.907, 2.471, 26.089], [-8.149, 3.574, 26.089], [-8.998, -2.307, 26.089], [-5.39, 4.676, 26.089], [-7.724, 6.514, 26.089], [-8.573, 0.633, 26.089], [-5.814, 1.736, 26.089]]}, "structure_relaxed_by_DFT": {"cell_angstrom": [[-1.485, 7.719, 0.0], [-5.942, -5.146, 0.0], [0.0, 0.0, 31.589]], "elements": ["Al", "Al", "Al", "Al", "Al", "Al", "Al", "Ti", "Ti", "Ti", "Ti", "Ti", "Ti", "Ti", "N", "N", "N", "N", "N", "N", "N", "Ti", "Ti", "Ti", "Ti", "Ti", "Ti", "Ti", "Al", "Al", "Al", "Al", "Al", "Al", "Al", "Ti", "Ti", "Ti", "Ti", "Ti", "Ti", "Ti", "N", "N", "N", "N", "N", "N", "N", "Ti", "Ti", "Ti", "Ti", "Ti", "Ti", "Ti", "Au", "Au", "Au", "Au", "Au", "Au", "Au", "Au", "Au", "Au", "Au", "Au", "Au", "Au", "Au", "Au", "Au", "Au", "Au", "Au", "Au", "Au", "Au", "Au", "Au", "Au", "Au", "Au"], "positions_angstrom": [[-5.908, -1.723, 16.788], [-4.484, 0.846, 16.816], [-2.984, 3.453, 16.787], [-5.914, 3.409, 16.816], [-2.963, -1.708, 16.807], [-1.498, 0.842, 16.789], [-1.471, 6.048, 16.814], [-4.451, -0.856, 14.598], [-2.97, 1.716, 14.596], [-1.481, 4.29, 14.597], [-4.457, 4.29, 14.598], [-1.482, -0.86, 14.598], [-5.939, -3.434, 14.597], [-5.938, 1.716, 14.602], [-5.938, 0.001, 13.432], [-4.455, 2.575, 13.432], [-2.968, 5.146, 13.431], [-4.455, -2.572, 13.43], [-2.968, 0.002, 13.431], [-1.483, 2.574, 13.432], [-5.939, -5.146, 13.432], [-5.94, -1.713, 12.262], [-4.455, 0.86, 12.261], [-2.969, 3.433, 12.262], [-5.94, 3.432, 12.261], [-2.969, -1.713, 12.261], [-1.484, 0.859, 12.262], [-1.483, 6.005, 12.262], [-4.456, -0.858, 10.035], [-2.971, 1.715, 10.035], [-1.485, 4.288, 10.035], [-4.456, 4.288, 10.035], [-1.485, -0.858, 10.035], [-5.942, -3.431, 10.035], [-5.942, 1.715, 10.035], [-5.944, -1.714, 7.791], [-4.458, 0.859, 7.791], [-2.973, 3.432, 7.791], [-5.944, 3.432, 7.791], [-2.973, -1.714, 7.791], [-1.487, 0.859, 7.791], [-1.487, 6.005, 7.791], [-5.944, 0.002, 6.629], [-4.459, 2.575, 6.629], [-2.973, 5.148, 6.629], [-4.459, -2.571, 6.629], [-2.973, 0.002, 6.629], [-1.488, 2.575, 6.629], [-0.002, 0.002, 6.629], [-4.458, -0.856, 5.5], [-2.973, 1.717, 5.5], [-1.487, 4.29, 5.5], [-4.458, 4.29, 5.5], [-1.487, -0.856, 5.5], [-5.944, -3.429, 5.5], [-5.944, 1.717, 5.5], [-11.873, 1.687, 18.84], [-7.44, 4.259, 18.748], [-8.925, -3.403, 18.745], [-4.438, 4.313, 18.833], [-8.88, 6.867, 18.719], [-8.915, 1.728, 18.843], [-5.919, 1.713, 18.906], [-10.299, 0.871, 21.225], [-7.526, 2.03, 21.274], [-9.826, 3.786, 21.333], [-4.732, 3.03, 21.277], [-7.078, 4.967, 21.334], [-7.991, -0.963, 21.345], [-6.732, 7.865, 21.287], [-9.637, -0.72, 23.59], [-6.878, 0.383, 23.59], [-9.213, 2.221, 23.59], [-4.12, 1.486, 23.59], [-6.454, 3.324, 23.59], [-8.788, 5.161, 23.59], [-6.029, 6.264, 23.59], [-10.91, 2.466, 25.957], [-8.152, 3.568, 25.957], [-9.0, -2.312, 25.957], [-5.393, 4.671, 25.957], [-7.727, 6.509, 25.957], [-8.576, 0.628, 25.957], [-5.817, 1.731, 25.957]]}, "work_of_adhesion_is_capped": "The calculated work to part is larger than the metal's own work of cohesion, so the work of adhesion is the latter. The work to part is the interface's, and a margin of under about 0.1 J/m² doesn't settle which would break first.", "notes_on_the_results": {"warnings": ["The first layer's atoms have moved sideways against one another by 1.0 Å in rms, so that layer has turned or rearranged under the rest of the film, and the results are for that structure. In PET-MAD this placing takes 2.69 J/m² to part, against a median of 2.40 for all 16.", "Relaxed from where they part, the two sides would give 3.69 J/m². The work to part is less, since a side lies lower when it's relaxed as it was first made.", "By PET-MAD's energies of known phases, these two would react, by 0.13 eV an atom. This is their contact before any new phase has grown."]}, "run_times": ["search of a film's placings with PET-MAD (84 atoms): 65 s on 16 vCPUs (AMD EPYC).", "r²SCAN+rVV10 relaxation of a slab, 5 runs (28 to 84 atoms): 37 to 239 s each on 16 vCPUs (AMD EPYC, Intel Xeon)."]}